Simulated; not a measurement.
{"material": "rutile TiO₂ with 1 Er for Ti and 1 Ta for Ti in 16 formula units, in the lowest arrangement found, stress-free", "wanted": "its permittivity, soft modes and gap, as a capacitor's dielectric", "series": ["rutile TiO₂ with 1 M for Ti and 1 Ta for Ti in 16 formula units, in the lowest arrangement found, stress-free: M changes", "rutile TiO₂ with n times 1 Er for Ti and 1 Ta for Ti, in the lowest arrangement found, stress-free: the share changes", "rutile TiO₂ with 1 Er for Ti in 16 formula units, made neutral, in the lowest arrangement found, stress-free: what makes it neutral changes", "rutile TiO₂ with 1 Er for Ti and 1 M for Ti in 16 formula units, in the lowest arrangement found, stress-free: M changes"], "method": "Plane-wave PAW DFT in VASP 6.6.1 (a patched build, r10), at 0 K and without spin, in a neutral periodic cell, Ti₁₄ErTaO₃₂. It has a cutoff of 600 eV, mostly the GW potentials, a correction for Pulay stress, and 8 k-points, moved a quarter of a step off Γ. The 4f shell of Er is held in the core. The learned potential PET-MAD relaxed all 6 distinct arrangements of the added and missing atoms. It then searched for distortions from 190 shaken starts, and PBEsol relaxed its lowest 6 minima and went on from the lowest. The arrangements had two searches, of which the second and longer favoured symmetric ones, and replaced the first only if PBEsol put it 3 meV per formula unit lower. Each functional relaxed the atoms and the lattice itself, and went on downhill wherever a vibration at Γ was unstable, alone or with a strain, whose stiffness was taken from the learned potential. So only distortions with this cell's period were tried. Force constants are by central differences: along all 141 directions in PBEsol, and along the soft and polar ones (22 in r²SCAN+rVV10 and 31 in the LDA) in the others, with PBEsol's between the rest. Optical permittivities and Born charges are by perturbation theory, which VASP doesn't have for meta-GGAs. So each permittivity that is labelled r²SCAN+rVV10 has that functional's structure and forces, but PBEsol's optical part and Born charges on that structure. For fields of 1 MV/cm, the atoms are relaxed at fixed strain under the field's forces on their zero-field Born charges, with the symmetry that the field leaves. Gaps are on a finer mesh through Γ. A hybrid's is for the r²SCAN+rVV10 structure, as PBEsol's gap there plus the hybrid's change from it on a coarse mesh. The dielectric-dependent hybrid is PBE0 with its share of exact exchange set to 1 over PBEsol's mean optical permittivity there.", "definitions": "Permittivities are relative and at fixed strain, for one domain with classical ions at 0 K, and have no part from moving walls, hopping defects or carriers. a, b and c are the conventional axes of the ideal rutile structure, as this cell deforms them. Where it shears them, values along a, b and c are along the three perpendicular directions that lie nearest to them. A mean is a third of the trace. A numerical range is for every force constant being 0.1 eV/Å² stiffer or softer, and a permittivity is given as over a value where a direction that carries a dipole is too flat to resolve. The permittivity between two fields is the change in electric displacement over the change in field, each applied to the relaxed cell. An axis's soft mode is the lowest transverse vibration that gives at least a tenth of the ions' permittivity along it, or else the one that gives most. Where several give about a tenth, a slight change in the forces can change which that is. A negative frequency is an imaginary one. A polar distortion is one that allows a polarisation which the ions on their ideal sites wouldn't, and may be only a dopant's off-centring. Shifts are from the nearest ideal sites, less the anions' mean shift. Their polarisation has no part from the electrons, and includes that of the atoms that move around a dopant or vacancy, which isn't ferroelectricity. Space groups hold within 0.012 Å, and coordinations are Hoppe's effective ones. A cell's framework is the bonds of the cations on Ti's sites, up to 1.3 times each one's mean length. The cell counts as its phase while it keeps most of the ideal framework's bonds, gains few others, and keeps roughly its shape, so it may be tilted, distorted, or rebuilt around a dopant.", "known_errors": ["Against measurements, where the first method is judged by marks that were set beforehand. In these checks alone, a cell with any polar distortion counts as having a 1/ε of 0, since none of the measured crystals is ferroelectric.", "1/ε of rutile, anatase, SnO₂ and GeO₂ at room temperature, in r²SCAN+rVV10, PBEsol and the LDA: 7 values are off by a mean 27%, 31% and 21%, or with signs −23%, −31% and −19% (mark 20%). That misses.", "1/ε of rutile, titanates and BaZrO₃ under 50 K, in r²SCAN+rVV10, PBEsol and the LDA: 6 values are off by a mean 32%, 49% and 31%, or with signs −27%, −49% and −2.7% (mark 20%). That misses.", "1/ε between undoped oxides or their axes, in r²SCAN+rVV10, PBEsol and the LDA: 20 changes are off by 23%, 24% and 26% of their mean size (mark 50%); the sign is right in 20, 20 and 20 of 20 (mark 80%). That passes. Scored again afterwards, with each polar cell's own permittivity: 20 changes are off by 24%, 26% and 26% of their mean size; the sign is right in 20, 19 and 20 of 20.", "1/ε with doping or alloying, in rutile, perovskites and MgO, where Al in rutile has only a sign, in r²SCAN+rVV10, PBEsol and the LDA: 7 changes are off by 132%, 122% and 136% of their mean size (mark 50%); the sign is right in 8, 5 and 7 of 10 (mark 80%). That misses. Scored again afterwards, with each polar cell's own permittivity: 7 changes are off by 62%, 72% and 63% of their mean size; the sign is right in 8, 6 and 7 of 10.", "SrTiO₃'s permittivity between ±1 MV/cm at room temperature, from a fit that is probably extrapolated, and which of two directions in rutile a field lowers more, in r²SCAN+rVV10, PBEsol and the LDA: 1 value is off by 39%, 54% and 17%, or with signs 39%, 54% and 17% (mark 30%); the sign is right in 1, 1 and 1 of 1 (mark 100%). That misses.", "Undoped oxides' soft modes at room temperature, in r²SCAN+rVV10, PBEsol and the LDA: 11 values are off by a mean 17%, 27% and 15%, or with signs −14%, −27% and −9% (mark 15%). That misses.", "Undoped oxides' lattice constants at room temperature, in r²SCAN+rVV10, PBEsol and the LDA: 12 values are off by a mean 0.2%, 0.3% and 1.2%, or with signs −0.2%, −0.3% and −1.2% (mark 0.5%). That passes.", "Undoped oxides' optical permittivity, which for the first method is PBEsol's on its structure, in r²SCAN+rVV10, PBEsol and the LDA: 7 values are off by a mean 15%, 16% and 15%, or with signs 15%, 16% and 15% (mark 10%). That misses.", "Undoped oxides' gaps, mostly optical ones, in HSE06, the dielectric-dependent hybrid, r²SCAN+rVV10, PBEsol and the LDA: 18 values are off by a mean 8%, 6%, 29%, 42% and 40%, or with signs −2.6%, 3.0%, −29%, −42% and −40% (mark 10%); 11 changes are off by 38%, 20%, 38%, 48% and 43% of their mean size (mark 50%); the sign is right in 10, 11, 10, 9 and 10 of 11 (mark 80%). That passes.", "Undoped rutile TiO₂ is much too soft here. Its permittivity in r²SCAN+rVV10 is about 270 along a and 440 along c, against a measured 90 and 167 at room temperature, and 115 and 251 at 4 K (Samara and Peercy). So it probably turns polar too readily with strain or dopants. In PBEsol even the stress-free crystal distorts, by its vibration at (½, ½, ¼), which the real one doesn't.", "A ferroelectric cell's permittivity is that of one frozen domain. So a dopant or strain that makes it more polar can lower it here, and yet raise it at room temperature, by bringing the Curie point nearer. No such permittivity has a check against measurements.", "A finer k-mesh moved a soft mode's force constant by up to 0.1 eV/Å² in rutile, anatase and SrTiO₃, which is about 3% of a permittivity of 100, and 30% of one of 1,000. Equivalent axes can differ by as much. Four cases were repeated whole on finer meshes, which moved their gaps by under 1%.", "In the first 63 repeats in Quantum ESPRESSO, with other potentials, PBEsol's 1/ε differed by a median 3%. Soft crystals differed more: KTaO₃'s permittivity was about 330 here and 2,500 there, and BaO's 109 and 75.", "A doped cell is one arrangement, and not an average over them. So the arrangement, and the cell's shape, can decide the sign of a change, and of a trend with the share.", "The learned potential slightly favours polar forms. Of the first 135 cells that were searched again from another seed, two ended lower, by 1 and 4 meV per formula unit. "], "doubts": ["Some of these results are doubtful; see the notes after them."], "principal_static_permittivities": {"PBEsol": [202, 222, 365]}, "its_share_of_the_ions'_permittivity": {"PBEsol": [0.22, 0.22, 0.22]}, "the_cell's_lowest_and_highest_optical_vibration_per_cm": {"PBEsol": [39, 821]}, "gap_eV": {"PBEsol": 1.91, "HSE06": 3.37, "dielectric-dependent hybrid": 3.07}, "dielectric-dependent_hybrid's_share_of_exact_exchange": 0.136, "space_group": {"r²SCAN+rVV10": "Cm, whose arrangement is itself polar", "PBEsol": "Cm, whose arrangement is itself polar", "LDA": "Cm, whose arrangement is itself polar"}, "a_b_c_A": {"PBEsol": [4.63, 4.63, 2.984]}, "angles_deg": {"PBEsol": [90.0, 90.0, 90.4]}, "volume_per_formula_unit_A3": {"PBEsol": 31.99}, "polarisation_of_the_ions'_shifts_by_formal_charges_uC_per_cm2": {"PBEsol": 13.0}, "changes": {"from": "rutile TiO₂, stress-free", "the gap, in eV": {"PBEsol": 0.04, "HSE06": -0.03, "dielectric-dependent hybrid": 0.07, "methods_agree_on_the_sign": "no"}}, "notes_on_the_results": {"doubts": ["In r²SCAN+rVV10 and the LDA a vibration that carries a dipole is so soft that the static permittivity along b (the most polarisable axis in PBEsol) is uncertain by more than 20%.", "The functionals differ more than twofold on the polarisation of its ions' shifts, so their static permittivities are for different states.", "In r²SCAN+rVV10 and the LDA the cell is polar, so its permittivity may be a frozen ferroelectric's, and far from that at room temperature."]}, "run_times": ["a search with the learned potential PET-MAD, 3 runs (48 atoms): 157 to 429 s each on 16 vCPUs (AMD EPYC, Intel Xeon).", "a search with the learned potential PET-MAD, 3 runs (48 atoms): 333 to 460 s each on 32 vCPUs (AMD EPYC, Intel Xeon).", "PBEsol relaxation in VASP, 20 runs (48 atoms): 105 to 1,296 s each on 32 vCPUs (AMD EPYC, Intel Xeon).", "PBEsol forces on displaced atoms in VASP, 25 runs (48 atoms): 1,232 to 3,185 s each on 32 vCPUs (AMD EPYC, Intel Xeon).", "r²SCAN+rVV10 relaxation in VASP, 4 runs (48 atoms): 606 to 2,187 s each on 32 vCPUs (AMD EPYC).", "PBEsol permittivity and Born charges by perturbation theory in VASP, 3 runs (48 atoms): 2,427 to 3,957 s each on 32 vCPUs (AMD EPYC).", "r²SCAN+rVV10 forces on displaced atoms in VASP, 14 runs (48 atoms): 735 to 3,345 s each on 32 vCPUs (AMD EPYC, Intel Xeon).", "r²SCAN+rVV10 relaxation under constant forces in VASP, 8 runs (48 atoms): 1,419 to 2,703 s each on 32 vCPUs (AMD EPYC, Intel Xeon).", "r²SCAN+rVV10 levels on a fine mesh in VASP (48 atoms): 1,343 s on 32 vCPUs (AMD EPYC).", "PBEsol relaxation under constant forces in VASP, 4 runs (48 atoms): 600 to 1,233 s each on 32 vCPUs (AMD EPYC, Intel Xeon).", "PBEsol levels on a fine mesh in VASP, 4 runs (48 atoms): 592 to 1,090 s each on 32 vCPUs (AMD EPYC, Intel Xeon).", "LDA relaxation in VASP, 3 runs (48 atoms): 272 to 1,236 s each on 32 vCPUs (AMD EPYC, Intel Xeon).", "LDA forces on displaced atoms in VASP, 10 runs (48 atoms): 203 to 2,573 s each on 32 vCPUs (AMD EPYC, Intel Xeon).", "LDA permittivity and Born charges by perturbation theory in VASP (48 atoms): 4,500 s on 32 vCPUs (AMD EPYC).", "LDA relaxation under constant forces in VASP, 4 runs (48 atoms): 414 to 1,321 s each on 32 vCPUs (AMD EPYC).", "LDA levels on a fine mesh in VASP (48 atoms): 960 s on 32 vCPUs (AMD EPYC).", "HSE06 single point in VASP, 3 runs (48 atoms): 2,874 to 6,609 s each on 32 vCPUs (AMD EPYC, Intel Xeon).", "dielectric-dependent hybrid single point in VASP (48 atoms): 2,518 s on 32 vCPUs (AMD EPYC)."]}